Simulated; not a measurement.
{"formula": "Zn2SiO4", "space_group": "Imma", "property": "phonon spectrum", "method": {"name": "harmonic phonons by finite displacements in r²SCAN", "program": "The DFT code for the forces and phonopy 4.13 for the interpolation, with our own scripts for the force constants and sums", "known_error": "In our tests of r²SCAN on insulators without moments, the highest optical frequency at Γ, without any longitudinal shift, was typically 1.3% from the measured one (91 crystals) and the entropy at 298 K 1.2% (62), with nine in ten within about 6 and 4%, but one soft polar mode was 30% too low."}, "notes": ["The force constants are from frozen waves at 5 distinct wavevectors, on a superlattice that is at least 11 Å across.", "The LO–TO splitting is from Born charges and ε∞ found by perturbation theory with r²SCAN.", "The optical frequencies at Γ are without the shift of the longitudinal modes.", "The sums over the modes are given whether or not the crystal survives to each temperature, and leave out anharmonicity and thermal expansion.", "An instability between the calculated wavevectors could be missed, as could a weak one to a uniform strain.", "The Debye temperature is that of a Debye spectrum with the same mean frequency, and can lie far from the usual one, which rests on the sound waves.", "The dispersion's lines are in the reciprocal axes of the conventional cell, and run from Γ up to the wave that doubles the primitive cell. A point with * is interpolated, which is least sure for the lowest branches, and can make a real mode imaginary. At ζ = 0 the longitudinal modes have their shift for that direction.", "Wavevectors q are in the reciprocal axes of the conventional cell. After ≡ comes the shortest equivalent one.", "The remaining notes are on the crystal's structure and ground state.", "A real form can lie above another if it is made at high pressure or temperature. DFT can also misrank two forms, as r²SCAN puts rutile above anatase, and hcp Co above bcc.", "The gap in r²SCAN is typically 20 to 30% too narrow, by our tests."], "caution": "The crystal's structure or ground state is in some doubt; see the notes after the results.", "values": {"has_imaginary_modes": false, "highest_frequency_cm-1": 1002, "optical_frequencies_at_gamma_cm-1": [84, 98, 101, 124, 126, 133, 143, 146, 154, 156, 156, 163, 163, 171, 173, 184, 188, 209, 211, 219, 219, 241, 242, 245, 252, 254, 254, 260, 268, 272, 275, 279, 282, 283, 300, 307, 307, 332, 343, 348, 356, 370, 372, 377, 386, 412, 412, 424, 424, 426, 430, 460, 471, 472, 472, 481, 494, 498, 513, 524, 538, 542, 552, 565, 580, 677, 700, 778, 786, 834, 837, 851, 858, 866, 872, 874, 878, 882, 900, 906, 916], "highest_longitudinal_frequency_at_gamma_cm-1": 1002, "frequencies_at_zone_boundary_cm-1": {"q = (0, 1/2, 1/2)": [78, 79, 85, 86, 91, 94, 121, 123, 129, 131, 139, 147, 150, 159, 168, 169, 172, 172, 179, 191, 201, 211, 221, 224, 227, 238, 241, 253, 257, 265, 265, 268, 282, 282, 287, 297, 304, 313, 327, 330, 333, 334, 340, 350, 359, 362, 380, 385, 393, 400, 432, 433, 438, 438, 453, 464, 485, 486, 490, 493, 503, 514, 525, 534, 554, 558, 574, 579, 691, 693, 785, 803, 831, 839, 854, 858, 860, 877, 879, 884, 885, 897, 911, 985], "q = (0, 0, 1) ≡ (0, 1, 0)": [79, 84, 90, 94, 100, 108, 110, 124, 124, 126, 134, 145, 151, 152, 172, 175, 179, 181, 185, 188, 190, 190, 223, 238, 238, 239, 239, 251, 252, 260, 265, 274, 276, 277, 287, 292, 292, 296, 311, 319, 326, 332, 360, 369, 375, 384, 390, 390, 404, 414, 415, 421, 425, 440, 442, 470, 480, 481, 484, 489, 500, 510, 525, 551, 558, 560, 563, 586, 681, 703, 788, 825, 834, 844, 848, 860, 862, 866, 866, 887, 892, 895, 932, 963], "q = (1/2, 1/2, 0)": [101, 101, 112, 112, 113, 113, 124, 124, 137, 137, 146, 146, 157, 157, 173, 173, 184, 184, 195, 195, 209, 209, 210, 210, 245, 245, 252, 252, 256, 256, 265, 265, 281, 281, 294, 294, 305, 305, 322, 322, 339, 339, 369, 369, 382, 382, 391, 391, 398, 398, 442, 442, 449, 449, 460, 460, 474, 474, 488, 488, 517, 517, 522, 522, 539, 539, 571, 571, 688, 688, 780, 780, 832, 832, 855, 855, 863, 863, 879, 879, 907, 907, 972, 972], "q = (1/2, 0, 1/2)": [102, 105, 105, 107, 108, 115, 117, 120, 135, 137, 143, 151, 152, 158, 162, 174, 181, 182, 193, 198, 210, 213, 220, 223, 232, 236, 238, 250, 252, 255, 269, 270, 286, 299, 305, 307, 314, 316, 318, 319, 325, 339, 348, 361, 374, 383, 395, 396, 405, 407, 426, 429, 440, 441, 447, 478, 482, 483, 502, 504, 505, 509, 513, 523, 540, 554, 557, 580, 674, 701, 773, 786, 828, 835, 858, 859, 861, 867, 870, 874, 890, 928, 945, 992]}, "dispersion_cm-1": {"(ζ, 0, 0)": {"ζ = 0": [0, 0, 0, 85, 98, 101, 124, 126, 133, 143, 147, 154, 155, 156, 163, 167, 171, 173, 184, 188, 209, 211, 219, 219, 241, 242, 245, 254, 254, 260, 268, 272, 272, 279, 282, 283, 300, 302, 307, 307, 341, 343, 348, 356, 370, 372, 377, 412, 412, 424, 424, 426, 430, 430, 460, 472, 472, 481, 483, 498, 513, 521, 524, 538, 542, 552, 565, 580, 677, 700, 778, 786, 834, 837, 851, 858, 866, 872, 874, 882, 900, 906, 916, 1002], "ζ = 1/2*": [90, 100, 101, 110, 112, 118, 121, 123, 137, 138, 146, 152, 159, 164, 165, 167, 176, 186, 196, 201, 204, 210, 218, 222, 224, 250, 250, 252, 255, 256, 259, 273, 276, 291, 291, 294, 309, 309, 318, 325, 331, 354, 355, 365, 377, 383, 390, 393, 405, 414, 430, 442, 450, 452, 460, 462, 462, 466, 502, 505, 508, 512, 516, 526, 543, 545, 554, 580, 675, 701, 774, 784, 826, 835, 856, 856, 856, 871, 875, 884, 891, 933, 943, 988], "ζ = 1": [79, 84, 90, 94, 100, 108, 110, 124, 124, 126, 134, 145, 151, 152, 172, 175, 179, 181, 185, 188, 190, 190, 223, 238, 238, 239, 239, 251, 252, 260, 265, 274, 276, 277, 287, 292, 292, 296, 311, 319, 326, 332, 360, 369, 375, 384, 390, 390, 404, 414, 415, 421, 425, 440, 442, 470, 480, 481, 484, 489, 500, 510, 525, 551, 558, 560, 563, 586, 681, 703, 788, 825, 834, 844, 848, 860, 862, 866, 866, 887, 892, 895, 932, 963]}, "(0, ζ, 0)": {"ζ = 0": [0, 0, 0, 84, 98, 102, 124, 126, 133, 143, 146, 154, 155, 156, 163, 163, 173, 173, 184, 188, 209, 219, 219, 223, 241, 242, 245, 252, 254, 258, 260, 272, 275, 279, 282, 283, 300, 302, 307, 307, 332, 343, 348, 356, 370, 373, 377, 386, 412, 412, 424, 426, 430, 460, 471, 472, 472, 479, 489, 494, 498, 524, 538, 542, 552, 554, 565, 580, 677, 700, 778, 833, 834, 843, 851, 858, 866, 872, 874, 878, 882, 900, 906, 980], "ζ = 1/2*": [46, 55, 85, 93, 106, 114, 120, 124, 129, 133, 135, 147, 150, 151, 155, 173, 177, 180, 183, 189, 211, 214, 216, 226, 230, 240, 246, 250, 250, 254, 260, 264, 278, 284, 288, 294, 298, 300, 320, 321, 324, 344, 344, 357, 363, 381, 384, 392, 396, 400, 417, 428, 433, 458, 459, 475, 476, 484, 489, 497, 497, 499, 524, 547, 552, 563, 575, 578, 690, 691, 784, 828, 838, 840, 853, 855, 864, 872, 873, 879, 883, 896, 921, 973], "ζ = 1": [79, 84, 90, 94, 100, 108, 110, 124, 124, 126, 134, 145, 151, 152, 172, 175, 179, 181, 185, 188, 190, 190, 223, 238, 238, 239, 239, 251, 252, 260, 265, 274, 276, 277, 287, 292, 292, 296, 311, 319, 326, 332, 360, 369, 375, 384, 390, 390, 404, 414, 415, 421, 425, 440, 442, 470, 480, 481, 484, 489, 500, 510, 525, 551, 558, 560, 563, 586, 681, 703, 788, 825, 834, 844, 848, 860, 862, 866, 866, 887, 892, 895, 932, 963]}, "(0, 0, ζ)": {"ζ = 0": [0, 0, 0, 84, 98, 101, 124, 126, 133, 143, 146, 154, 155, 162, 163, 163, 171, 173, 184, 190, 209, 211, 219, 241, 242, 245, 252, 254, 254, 260, 268, 272, 275, 278, 279, 283, 284, 307, 307, 332, 337, 343, 348, 356, 370, 372, 377, 386, 412, 412, 424, 424, 430, 446, 460, 471, 472, 481, 494, 495, 498, 513, 524, 538, 542, 560, 565, 580, 689, 700, 778, 786, 834, 837, 851, 859, 866, 872, 874, 878, 900, 906, 916, 983], "ζ = 1/2*": [69, 74, 88, 92, 94, 105, 114, 116, 125, 132, 136, 137, 146, 158, 167, 173, 176, 177, 188, 189, 191, 204, 224, 225, 241, 242, 246, 250, 257, 260, 270, 277, 280, 282, 287, 294, 295, 310, 314, 324, 337, 346, 347, 351, 357, 369, 379, 401, 405, 408, 421, 422, 432, 436, 440, 453, 480, 486, 497, 498, 499, 512, 526, 548, 552, 558, 559, 585, 684, 704, 782, 802, 829, 844, 851, 855, 866, 870, 882, 883, 889, 897, 917, 979], "ζ = 1": [79, 84, 90, 94, 100, 108, 110, 124, 124, 126, 134, 145, 151, 152, 172, 175, 179, 181, 185, 188, 190, 190, 223, 238, 238, 239, 239, 251, 252, 260, 265, 274, 276, 277, 287, 292, 292, 296, 311, 319, 326, 332, 360, 369, 375, 384, 390, 390, 404, 414, 415, 421, 425, 440, 442, 470, 480, 481, 484, 489, 500, 510, 525, 551, 558, 560, 563, 586, 681, 703, 788, 825, 834, 844, 848, 860, 862, 866, 866, 887, 892, 895, 932, 963]}}, "density_of_states": {"bin_width_cm-1": 100, "percent_of_modes": [4, 21, 19, 15, 14, 10, 2, 2, 11, 4, 0]}, "mean_frequency_cm-1": 407, "mean_frequency_by_element_cm-1": {"Zn": 177, "Si": 567, "O": 483}, "debye_temperature_of_the_mean_frequency_K": 782, "widest_gap_cm-1": 88, "branch_groups": [{"branches": 68, "range_cm-1": [0, 586], "kinetic_energy_percent": {"O": 55, "Zn": 35}}, {"branches": 2, "range_cm-1": [674, 704], "kinetic_energy_percent": {"O": 66, "Si": 34}}, {"branches": 14, "range_cm-1": [773, 1002], "kinetic_energy_percent": {"O": 67, "Si": 33}}], "zero_point_energy_meV_per_atom": 75.8, "vibrational_free_energy_meV_per_atom": {"50 K": 76, "100 K": 75, "200 K": 67, "298 K": 52, "600 K": -27, "1000 K": -186}, "vibrational_entropy_J_per_K_mol_atoms": {"50 K": 0.8, "100 K": 3.9, "200 K": 11.1, "298 K": 17.5, "600 K": 31.9, "1000 K": 43.8}, "isochoric_heat_capacity_J_per_K_mol_atoms": {"50 K": 2.2, "100 K": 7.0, "200 K": 14.0, "298 K": 18.0, "600 K": 22.6, "1000 K": 24.0}, "isochoric_specific_heat_at_298_K_J_per_g_K": 0.565, "mean_on_site_force_constant_N_per_m": {"Zn": 147, "Si": 661, "O": 266}, "rms_displacement_along_one_axis_at_298_K_Å": {"Zn": 0.077, "Si": 0.059, "O": 0.073}, "rms_displacement_along_one_axis_at_0_K_Å": {"Zn": 0.042, "Si": 0.039, "O": 0.053}, "rms_displacement_by_axis_at_298_K_Å": {"Zn": {"a": 0.075, "b": 0.073, "c": 0.084}, "Si": {"a": 0.058, "b": 0.058, "c": 0.06}, "O": {"a": 0.072, "b": 0.071, "c": 0.074}}}, "measured": ["Measured on Zn2SiO4 (willemite, R-3): Debye temperature 815 K (298 K, calorimetric, effective value from room-temperature heat capacity).", "Measured on Zn2SiO4 (willemite, R-3): Debye temperature 815 K (298 K, calorimetric, effective value from heat capacity at room temperature).", "Measured on Zn2SiO4 (R-3): heat capacity 17.61 J/(K·mol of atoms) (298.15 K, evaluated compilation).", "Measured on Zn2SiO4 (willemite, R-3): heat capacity 123.3 J/(mol K) (298 K).", "Measured on Zn2SiO4 (willemite, R-3): heat capacity 121.3 J/(mol K) (298 K).", "Measured on Zn2SiO4 (willemite, R-3): standard entropy 131.4 J/(mol K), or 18.77 J/(K·mol of atoms) (298.15 K, calorimetry).", "Measured on Zn2SiO4 (R-3): standard entropy 31.4 cal/(mol K), or 18.8 J/(K·mol of atoms) (single crystal, 298.15 K).", "Measured on Zn2SiO4 (willemite, R-3): standard entropy 18.8 J/(K·mol of atoms) (298 K)."], "structure": {"cell": {"a": 5.736, "b": 11.498, "c": 8.389}, "sites": [["Zn", "4a", 0, 0, 0], ["Zn", "4e", 0, 0.25, 0.0303], ["Zn", "8g", 0.25, 0.6258, 0.25], ["Si", "8h", 0, 0.1208, 0.3828], ["O", "4e", 0, 0.25, 0.285], ["O", "4e", 0, 0.25, 0.7852], ["O", "8h", 0, 0.012, 0.2571], ["O", "16j", 0.2367, 0.123, 0.4916]], "relaxed_in": "r²SCAN", "starting_structure": "a measured one from the Crystallography Open Database"}, "ground_state": {"method": "r²SCAN", "program": "dft", "energy_above_hull_meV_per_atom": 83, "magnetic_order": "none"}, "notes_on_the_results": {"notes": ["The zone's boundary is listed only where a wave doubles the cell. The softest mode there has 88% of its kinetic energy on Zn, and moves the atoms mostly along a. Zn moves furthest.", "The remaining notes are on the crystal's structure and ground state.", "The crystal lies 83 meV per atom above another structure of this formula, a measured one (COD 9007627) in space group R-3."]}, "run_times": {"this_property": ["r²SCAN single point, 113 runs: from 12 s (28 atoms, 64 k-points) to 71 s (56 atoms, 32 k-points) on 16 vCPUs, summing to 50 min.", "r²SCAN DFPT permittivity and Born charges with their ground state (28 atoms, 32 k-points, further k-points of its own for the field's response): 26 s on 16 vCPUs (AMD EPYC).", "phonopy, phonon spectrum and thermal properties from given force constants (28 atoms): 9 s on 4 vCPUs (AMD EPYC).", "phonopy, phonon density of states from given force constants (28 atoms): 5 s on 4 vCPUs (AMD EPYC).", "phonopy, phonon dispersion from given force constants (28 atoms): 1 s on 4 vCPUs (AMD EPYC).", "Together these used 14 vCPU-hours."]}}